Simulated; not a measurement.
{"formula": "CaLa2YCo", "space_group": "P4/mmm", "property": "electric field gradients and quadrupole couplings", "method": {"name": "r²SCAN", "program": "dft", "known_error": "In our tests on 74 crystals, 83 quadrupole couplings of various elements lay typically 10% from the measured ones, and within 25% four times in five, though small ones can be far off."}, "notes": ["The gradients are for atoms at rest. Vzz is the tensor's principal value of largest size. A coupling is the size of eQVzz/h, for the isotope's tabulated quadrupole moment Q (Stone, IAEA, INDC(NDS)-0833, 2021).", "The remaining notes are on the crystal's structure and ground state.", "r²SCAN puts the magnetic metals Cr, Fe and Co too low in energy beside many of their compounds, so one that has been made can seem unstable, most of all where that element is among its competing phases."], "caution": "Some of these results are doubtful; see the notes after them.", "values": {"sites": {"Ca": {"Vzz_1e21_V_per_m2": -0.17, "asymmetry": 0.0, "isotope": "43Ca", "quadrupole_coupling_size_MHz": 0.164, "highest_NQR_line_MHz": 0.035}, "La": {"Vzz_1e21_V_per_m2": -6.69, "asymmetry": 0.57, "isotope": "139La", "quadrupole_coupling_size_MHz": 33.3, "highest_NQR_line_MHz": 6.9}, "Y": {"Vzz_1e21_V_per_m2": -14.8, "asymmetry": 0.0}, "Co": {"Vzz_1e21_V_per_m2": -7.81, "asymmetry": 0.0, "Vzz_axis": "along c (towards a neighbouring Y)", "isotope": "59Co", "quadrupole_coupling_size_MHz": 79.3, "highest_NQR_line_MHz": 17.0}}}, "structure": {"cell": {"a": 5.387, "c": 5.695}, "sites": [["Ca", "1a", 0, 0, 0], ["La", "2e", 0, 0.5, 0.5], ["Y", "1c", 0.5, 0.5, 0], ["Co", "1d", 0.5, 0.5, 0.5]], "relaxed_in": "r²SCAN", "starting_structure": "a calculated one from the Alexandria database"}, "ground_state": {"method": "r²SCAN", "program": "dft", "energy_above_hull_meV_per_atom": 73, "magnetic_order": "none"}, "notes_on_the_results": {"notes": ["By Löwdin's projections, Co's d orbitals hold 7.99 electrons, and dxy + dx²−y² − (dxz + dyz)/2 − dz² is −0.02, with z along the axis of Vzz. These counts move charge from anions to cations, so they compare only between sites with like neighbours, and to about 0.03 electron. A positive imbalance makes Vzz more positive, but uneven p orbitals, which aren't counted, often outweigh it.", "At Ca, La and Y, a coarser mesh of k-points may change the gradient by up to a quarter, or by 0.04 × 10²¹ V/m² where it is small."]}, "run_times": {"this_property": ["r²SCAN single point with electric field gradients, 2 runs (5 atoms): 19 s (1,134 k-points) and 48 s (2,420 k-points) on 4 vCPUs (AMD EPYC).", "r²SCAN single point (5 atoms, 588 k-points): 17 s on 4 vCPUs (AMD EPYC).", "Together these used 5.6 vCPU-minutes."]}}